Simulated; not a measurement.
{"formula": "LiH", "space_group": "Fm-3m", "property": "the optical frequencies, with the atoms that move in each", "method": {"name": "lattice dynamics at Γ, starting from the crystal as relaxed in HSE06+D3", "program": "our DFT code", "run_in": "HSE06+D3", "as_run": ["Our DFT code calculated the vibrations at Γ by perturbation theory in HSE06+D3, for the relaxed crystal."], "in_general": "The harmonic frequencies at the zone centre of the primitive cell are calculated in the ground state's own method and magnetic order, for a metal or an insulator. They leave out the longitudinal shift, anharmonicity and the rest of the zone, so they can't show that a crystal is stable. Against 15 or more crystals' measurements, r²SCAN's and HSE06's highest frequency was typically 2 or 3% off, more if soft. Our DFT code gives the force constants, or VASP the forces on displaced atoms, from which our own scripts take them. The scripts impose the crystal's symmetry and the acoustic sum rule, and find the modes."}, "notes": ["Our DFT code calculated the vibrations at Γ by perturbation theory in HSE06+D3, for the relaxed crystal."], "structure": {"cell": {"a": 3.849}, "sites": [["Li", "4a", 0, 0, 0], ["H", "4b", 0.5, 0.5, 0.5]], "relaxed_in": "HSE06+D3", "starting_structure": "a measured one, of the deuterated compound, from the Crystallography Open Database"}, "values": {"lowest_optical_vibration_at_Γ_in_cm⁻¹": 717, "highest_vibration_at_Γ_without_the_longitudinal_shift_in_cm⁻¹": 717}, "notes_on_the_results": {"notes": ["Optical vibrations at Γ in cm⁻¹: 717 (×3). Its kinetic energy is 87% H and 13% Li. In a polar crystal these are the transverse frequencies.", "Each element's frequency in cm⁻¹, if one of its atoms moved in every primitive cell, all in step, with the other atoms held, as a root mean square over sites and directions: Li 255 and H 670. That leaves out the forces between an atom and its own copies, the nearest 2.7 Å away, so an atom that moved alone could be far faster. The root mean square of all the frequencies at Γ, with the three acoustic ones as zero, is 507 cm⁻¹."]}, "run_times": {"this_calculation": ["Our DFT code, HSE06+D3 DFPT Γ-point phonons with their ground state (2 atoms, 9×9×9 k-mesh): 7 s on 16 vCPUs (Intel Xeon)."]}}